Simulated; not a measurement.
{"formula": "CaAl2(CO3)2(OH)4·4H2O", "space_group": "P-1", "property": "orbital make-up of the electronic states", "method": {"name": "r²SCAN+rVV10, with Löwdin's projections of the states", "program": "our DFT code", "known_error": "In our tests on 61 crystals, our DFT code and VASP agreed within 0.05 eV on a centre and 1 point on a share nine times in ten, but another choice of orbitals often changes a share by 10 to 60% of itself, and typically moves a centre by 0.1 eV, or by 0.3 for an early metal's d and 0.7 for a metal's p."}, "notes": ["Our DFT code projects the states on free atoms' orbitals, made orthogonal by Löwdin's method, and our own script averages over energy, so counts and shares are approximate.", "A shell's centre is the mean energy of the middle 80% of its filled states, over all its element's atoms, and its marks are the means around their 10% and 90% points. Its count includes its share of the bonds, so a formally empty shell has one too.", "What a shell has below the lowest energy that is counted, as in the 2s bands of N, O and F, is left out, so its count can be short.", "Energies are from the valence-band top, and states are counted down to −12 eV. A shell may have gaps between its marks, so its centre is a mean and needn't be a level. Weight in a distant band can pull a mark far out, and the centre too.", "The shares of the highest filled and the lowest empty state are means over any states that are degenerate with them. Those within 0.3 eV can differ, since a flatter band nearby can outweigh that state.", "The rest of the states lies in shells that aren't named, such as most elements' outer s, or in no orbital, as between the atoms. At the lowest empty state it is so large that the named shells are a poor description. Most metals' empty p shells aren't projected on, so their neighbours' counts and shares take in part of that weight.", "The empty d shell of Ca is projected on for the shares, and not for the counts.", "The d shell of Ca is wide enough to take in part of the neighbours' states, so its weight in the filled states can be too high.", "The remaining notes are on the crystal's structure and ground state.", "The gap in r²SCAN+rVV10 is typically 20 to 30% too narrow, by our tests."], "structure": {"cell": {"a": 5.628, "b": 6.351, "c": 14.445, "alpha": 82.27, "beta": 84.13, "gamma": 85.4}, "sites": [["Ca", "2i", 0.1888, 0.391, 0.3956], ["Al", "2i", 0.0553, 0.305, 0.7986], ["Al", "2i", 0.4472, 0.6971, 0.2015], ["H", "2i", 0.0976, -0.0049, 0.3114], ["H", "2i", 0.1287, 0.9089, 0.6315], ["H", "2i", 0.0931, 0.827, 0.4492], ["H", "2i", 0.1491, 0.2523, 0.0396], ["H", "2i", 0.1832, 0.0139, 0.1688], ["H", "2i", 0.2188, 0.3911, 0.1804], ["H", "2i", 0.2637, 0.577, 0.8634], ["H", "2i", 0.3028, -0.0047, 0.8612], ["H", "2i", 0.3161, 0.712, 0.4929], ["H", "2i", 0.3653, 0.6941, 0.7196], ["H", "2i", 0.4107, 0.232, 0.071], ["H", "2i", 0.435, 0.9244, 0.7084], ["C", "2i", 0.2414, 0.7393, 0.0272], ["C", "2i", 0.3456, 0.3263, 0.62], ["O", "2i", 0.0274, 0.7259, 0.0693], ["O", "2i", 0.0449, 0.0637, 0.3692], ["O", "2i", 0.1337, 0.3493, 0.6629], ["O", "2i", 0.1428, 0.6992, 0.4911], ["O", "2i", 0.1731, 0.8874, 0.2171], ["O", "2i", 0.2068, 0.4962, 0.2255], ["O", "2i", 0.2402, 0.23, 0.0947], ["O", "2i", 0.2719, 0.7646, 0.9382], ["O", "2i", 0.2834, 0.5013, 0.8078], ["O", "2i", 0.3191, 0.1043, 0.8065], ["O", "2i", 0.3764, 0.2932, 0.5353], ["O", "2i", 0.4265, 0.727, 0.0736], ["O", "2i", 0.4315, 0.8067, 0.6714], ["O", "2i", 0.469, 0.6595, 0.3347]], "relaxed_in": "r²SCAN+rVV10", "starting_structure": "a measured one from the Crystallography Open Database"}, "values": {"filled_shells": {"Al 3p": {"electrons_per_atom": 0.7, "centre_eV": -5.0, "lower_mark_eV": -8.2, "upper_mark_eV": -2.1}, "H 1s": {"electrons_per_atom": 0.4, "centre_eV": -6.55, "lower_mark_eV": -7.7, "upper_mark_eV": -4.0}, "C 2p": {"electrons_per_atom": 1.4, "centre_eV": -5.78, "lower_mark_eV": -7.4, "upper_mark_eV": -4.3}, "O 2p": {"electrons_per_atom": 5.0, "centre_eV": -3.32, "lower_mark_eV": -7.3, "upper_mark_eV": -0.8}}, "shares_within_0.3_eV_of_the_valence_band_top_percent": {"O 2p": 97, "Al 3p": 1, "the rest": 2}, "shares_within_0.3_eV_of_the_conduction_band_bottom_percent": {"C 2p": 41, "O 2p": 27, "Ca 3d": 13, "H 1s": 4, "Al 3p": 2, "the rest": 13}, "shares_of_the_highest_filled_state_percent": {"O 2p": 97, "Al 3p": 1, "the rest": 2}, "shares_of_the_lowest_empty_state_percent": {"H 1s": 33, "O 2p": 2, "Ca 3d": 1, "Al 3p": 1, "C 2p": 1, "the rest": 63}}, "ground_state": {"method": "r²SCAN+rVV10", "program": "our DFT code", "energy_above_hull_meV_per_atom": 0, "magnetic_order": "none"}, "notes_on_the_results": {"notes": ["The remaining notes are on the crystal's structure and ground state.", "Its volume ends 6% smaller than in the measured structure from which it began. The calculation leaves out thermal and zero-point expansion."]}, "run_times": {"this_property": ["Our DFT code, r²SCAN+rVV10 single point with density of states, 2 runs (62 atoms, 60 k-points, 360-point k-mesh for the density of states): 1.8 to 1.9 min each on 16 vCPUs (AMD EPYC).", "Of these, the runs added for the analysis of the shells (methods run: r²SCAN+rVV10) used 29 vCPU-minutes.", "Of these, the runs added for the analysis of the band edges (methods run: r²SCAN+rVV10) used 30 vCPU-minutes.", "A calculation may also rest on runs that weren't added for it."]}}